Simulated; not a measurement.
{"formula": "ZrTe2Br2", "space_group": "C2/m", "property": "spin–orbit splittings at the band edges", "method": {"name": "r²SCAN with spin–orbit coupling", "program": "dft", "known_error": "In our tests on 11 semiconductors with no atom heavier than tellurium, r²SCAN's split-off energies were typically 5% under the measured ones (in Carrier and Wei, arXiv:cond-mat/0403409), while its gaps are usually too narrow, and its spin splittings have had only one test against measurement (Sakano et al., arXiv:1205.3005)."}, "notes": ["The bands, and so the gap, were made self-consistent with spin–orbit coupling, with no atom moved.", "The crystal has an inversion, which with time reversal keeps every level twofold, so no band's spins are split.", "Coordinates of k are in the reciprocal axes of the conventional cell."], "caution": "The crystal's structure or ground state is in some doubt; see the notes after the results.", "values": {"r²SCAN_gap_without_the_coupling_eV": 0.35, "r²SCAN_gap_with_the_coupling_eV": 0.34, "valence_top_at": "near k = (0.3, 0.95, −0.25)", "conduction_bottom_at": "near k = (0.5, 0, −0.5)", "valence_spin_splitting_meV": 0, "valence_spin_splitting_coefficient_α_eV_Å": 0, "conduction_spin_splitting_meV": 0, "conduction_spin_splitting_coefficient_α_eV_Å": 0}, "structure": {"cell": {"a": 6.956, "b": 13.037, "c": 7.446, "beta": 114.06}, "sites": [["Zr", "4g", 0, 0.1443, 0], ["Te", "4i", 0.1361, 0, 0.3476], ["Te", "4i", 0.3609, 0, 0.1261], ["Br", "8j", 0.2181, 0.2171, 0.767]], "relaxed_in": "r²SCAN+rVV10", "starting_structure": "a calculated one, made by putting other elements into a structure from the Materials Project or the Crystallography Open Database and relaxing it with the learned potential PET-OMat"}, "ground_state": {"method": "r²SCAN+rVV10", "program": "dft", "energy_above_hull_meV_per_atom": 30, "magnetic_order": "none"}, "notes_on_the_results": {"notes": ["Without the coupling, neither edge is a threefold level that lies clear of the other bands, so no split-off energy is given.", "The remaining notes are on the crystal's structure and ground state.", "In r²SCAN+rVV10, a gap as narrow as this crystal's is often half the real one, or less."]}, "run_times": {"this_property": ["r²SCAN single point, 2 runs (10 atoms): 14 s (36 k-points) and 27 s (120 k-points) on 4 vCPUs (Intel Xeon).", "r²SCAN single point with band energies, 3 runs (10 atoms, 80 k-points): from 6 s (bands at 90 k-points) to 20 s (bands at 147 k-points) on 16 vCPUs, summing to 37 s.", "r²SCAN single point with band energies (10 atoms, 80 k-points, bands at 15 k-points): 27 s on 4 vCPUs (Intel Xeon).", "r²SCAN+SOC single point with band energies (10 atoms, 48 k-points, with a search for the band edges over many further k-points): 36 s on 16 vCPUs (Intel Xeon).", "Together these used 24 vCPU-minutes."]}}